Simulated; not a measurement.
{"material": "ScNi₅ on ZnO(0001)", "family": "contacts to zinc oxide and gallium oxide", "design": {"semiconductor": "ZnO", "face": "(0001)", "contact": "ScNi5"}, "name": "ScNi₅ on ZnO(0001)", "semiconductor": "ZnO", "semiconductor_face": "(0001)", "contact": "ScNi5", "contact_structure": "relaxed from COD 1523295", "contact_space_group": "P6/mmm", "spin": "parallel moments", "terminating_element": null, "segregated_element": null, "method": "Periodic cells of alternating semiconductor and contact, each with two interfaces and its own orientation of the contact, which takes the strain. The learned potential PET-MAD chose each cell's endings and arrangement. Our DFT code then relaxed all but the semiconductor's middle in r²SCAN (PAW, 480 eV). A barrier joins r²SCAN's Fermi level to the bulk's HSE06 band edges through the electrostatic potential in that middle, with spin–orbit coupling in the valence edge. It is the named face's, and the interface energy is the mean of that face's and the opposite one's. The interface energy is against the bulk semiconductor and the strained contact, whose strain energy is the learned potential's, at the chemical potentials given, which are in the middle of any range that is left free, and against the pure element for any added atoms. That with no reservoir has each cell at the potentials that favour it least, of those that the two crystals allow. A relaxation has settled once its forces are under 0.12 eV/Å and the next step promises under 0.03 eV, or once they are under 0.35 eV/Å and two steps have gained under 0.03 eV.", "check_against_measurements": {"summary": "This method failed its comparison with measurements on such contacts. Against published electron barriers of 28 contacts on ZnO and β-Ga₂O₃, it was 0.57 eV off (root mean square), and 0.28 eV too low on average. The difference between two contacts was 0.75 eV off, which is worse than the 0.25 eV of predicting none, as it makes barriers vary with the metal far more than measured ones do. Compounds and interface energies are unchecked. That comparison came before the search was made to favour stoichiometric faces, and a rerun of most of its cases was still worse than predicting none. The calculated gaps of ZnO and β-Ga₂O₃ are only 2.50 and 4.19 eV, against a measured 3.35 (as quoted in Allen's thesis, University of Canterbury, 2008) and 4.88 (as quoted by Mock et al., Physical Review B 96, 245205, 2017), so hole barriers are probably too low. So these values are this method's, and aren't known to be a real contact's.", "properties": {}}, "notes": ["on this polar face the barrier is rough, as the potential's slope in the semiconductor's middle is followed in a straight line to the face", "every interface is clean and at 0 K; the search lets the outer 3 to 4 Å of each crystal mix, which for a reactive metal can take up most or all of the contact, as that may be only 11 Å thick", "the search is short and can miss the lowest arrangement, and the barriers have no image lowering or band bending", "the k-mesh is shifted to leave out the zone's centre, so states at a band's very edge aren't sampled; a negative barrier means that the Fermi level lies in the band, and its size is rough", "VASP supplied the band edges' small steps from the k-mesh to the true extrema, and the spin–orbit shift", "in choosing the cells, any more or less O than a stoichiometric face has was priced at whichever end of the semiconductor's range of chemical potentials favours it least", "the learned potential has no spin; in r²SCAN the moments were set parallel and no other order was tried, though the real crystal may be antiferromagnetic or nonmagnetic", "the search could add or remove outer atoms, so the element that meets the contact needn't be the one that usually ends this face"], "caution": "Some of these results are doubtful; see the notes after them.", "electron_barrier_eV": -0.96, "hole_barrier_eV": 3.45, "hse06_band_gap_eV": 2.5, "interface_energy_J_per_m2": -0.77, "interface_energy_with_no_reservoir_J_per_m2": 0.16, "values_are": "means over the cells", "cells_without_a_result": 0, "barrier_standard_error_eV": 0.24, "barrier_standard_error_is": "from these cells' scatter", "chemical_potentials_against_the_elements_eV": {"Zn": -1.64, "O": -1.64, "Sc": -0.8, "Ni": -0.16}, "cells": [{"contact_face": "(10-10)", "contact_strains_percent": [5.9, -6.8], "area_angstrom2": 54.5, "formula": "Ni48O54Sc14Zn51", "electron_barrier_eV": -0.72, "hole_barrier_eV": 3.22, "interface_energy_J_per_m2": -1.2, "rough_electron_barrier_at_the_opposite_face_eV": -0.21, "depth_of_the_deepest_atom_whose_bonding_differs_from_the_bulks_angstrom": 5.2, "k_mesh": [4, 4, 1], "largest_force_eV_per_angstrom": 0.035, "relaxation_settled": true, "thickest_mixed_layer_angstrom": 2.7, "contact_atoms": 62, "contact_atoms_over_3.6_angstrom_from_the_semiconductors": 34, "structure_from_the_learned_potential": {"lattice_angstrom": [[-6.478, 0.0, 0.0], [1.619, -8.415, 0.0], [-1.944, -1.315, 37.907]], "species": ["Ni", "Ni", "Ni", "Ni", "Ni", "Ni", "Ni", "Ni", "Ni", "Ni", "Ni", "Ni", "Zn", "Sc", "Sc", "Ni", "Ni", "Ni", "O", "O", "O", "O", "O", "O", "Zn", "Zn", "Sc", "Zn", "Zn", "Zn", "O", "O", "O", "O", "O", "O", "Zn", "Zn", "Zn", "Zn", "Zn", "Zn", "O", "O", "O", "O", "O", "O", "Zn", "Zn", "Zn", "Zn", "Zn", "Zn", "O", "O", "O", "O", "O", "O", "Zn", "Zn", "Zn", "Zn", "Zn", "Zn", "O", "O", "O", "O", "O", "O", "Zn", "Zn", "Zn", "Zn", "Zn", "Zn", "O", "O", "O", "O", "O", "O", "Zn", "Zn", "Zn", "Zn", "Zn", "Zn", "O", "O", "O", "O", "O", "O", "Zn", "Zn", "Zn", "Zn", "Zn", "Zn", "Zn", "Zn", "Zn", "O", "O", "Zn", "O", "Zn", "O", "O", "Zn", "O", "O", "Zn", "Sc", "Sc", "O", "Zn", "O", "O", "Zn", "O", "O", "Sc", "Ni", "Sc", "Ni", "Ni", "Sc", "Ni", "Ni", "Ni", "Ni", "Ni", "Ni", "Ni", "Ni", "Ni", "Ni", "Ni", "Ni", "Sc", "Sc", "Sc", "Ni", "Ni", "Ni", "Ni", "Ni", "Ni", "Ni", "Ni", "Ni", "Ni", "Ni", "Ni", "Ni", "Ni", "Ni", "Sc", "Sc", "Sc", "Ni", "Ni", "Ni"], "cartesian_positions_angstrom": [[-4.937, -2.686, -15.479], [0.452, -8.365, -15.402], [-2.247, -5.498, -15.37], [0.095, -6.242, -14.685], [-1.835, -7.606, -14.679], [-2.691, -3.376, -14.637], [-4.62, -4.756, -14.543], [-0.724, -2.054, -14.574], [-5.31, -0.617, -14.538], [-4.098, -6.887, -13.954], [-2.956, -1.255, -13.944], [-0.542, -4.231, -13.891], [-2.679, -5.258, -12.906], [-4.977, -2.674, -12.905], [0.702, -8.354, -12.771], [0.821, -5.564, -12.545], [-2.555, -8.237, -12.55], [-1.778, -2.765, -12.52], [-4.915, -2.768, -10.816], [-0.178, -0.039, -10.816], [-1.699, -8.378, -10.816], [0.127, -5.624, -10.762], [-3.106, -5.601, -10.776], [-1.634, -2.765, -10.626], [-4.723, -6.599, -10.2], [-0.02, -3.778, -10.165], [-3.278, -3.742, -10.159], [-4.976, -0.868, -10.176], [-1.495, -6.546, -10.16], [-1.766, -0.887, -10.029], [-4.882, -0.929, -8.215], [-4.811, -6.555, -8.221], [0.003, -3.744, -8.193], [-1.583, -6.543, -8.187], [-3.255, -3.737, -8.152], [-1.652, -0.934, -8.106], [0.048, -5.625, -7.532], [-3.207, -5.651, -7.5], [1.605, -8.403, -7.503], [-1.665, -8.398, -7.492], [-4.898, -2.775, -7.492], [-1.594, -2.811, -7.48], [-3.232, -5.608, -5.556], [-4.861, -2.8, -5.553], [0.012, -5.61, -5.572], [-1.619, -2.809, -5.539], [-1.632, -8.409, -5.543], [-0.005, 0.003, -5.553], [-4.854, -6.543, -4.891], [0.001, -3.75, -4.89], [-1.606, -6.538, -4.893], [-3.244, -3.741, -4.891], [-4.867, -0.931, -4.885], [-1.628, -0.932, -4.894], [-4.858, -6.545, -2.929], [0.0, -3.74, -2.929], [-1.619, -6.545, -2.929], [-3.239, -3.74, -2.929], [-4.858, -0.935, -2.929], [-1.619, -0.935, -2.929], [-3.239, -5.61, -2.296], [-4.858, -2.805, -2.296], [0.0, -5.61, -2.296], [-1.619, -2.805, -2.296], [-1.619, -8.415, -2.296], [0.0, 0.0, -2.296], [-3.239, -5.61, -0.316], [-4.858, -2.805, -0.316], [0.0, -5.61, -0.316], [-1.619, -2.805, -0.316], [-1.619, -8.415, -0.316], [0.0, 0.0, -0.316], [-4.858, -6.545, 0.316], [0.0, -3.74, 0.316], [-1.619, -6.545, 0.316], [-3.239, -3.74, 0.316], [-4.858, -0.935, 0.316], [-1.619, -0.935, 0.316], [-4.858, -6.545, 2.296], [0.0, -3.74, 2.296], [-1.619, -6.545, 2.296], [-3.239, -3.74, 2.296], [-4.858, -0.935, 2.296], [-1.619, -0.935, 2.296], [-3.239, -5.61, 2.929], [-4.858, -2.805, 2.929], [0.0, -5.61, 2.929], [-1.619, -2.805, 2.929], [-1.619, -8.415, 2.929], [0.0, 0.0, 2.929], [-3.219, -5.611, 4.955], [-4.836, -2.81, 4.924], [-0.036, -5.646, 4.956], [-1.634, -2.796, 4.907], [-1.633, -8.39, 4.912], [0.018, 0.003, 4.914], [-4.85, -6.543, 5.515], [-0.017, -3.749, 5.419], [-1.645, -6.564, 5.618], [-3.207, -3.756, 5.549], [-4.874, -0.911, 5.604], [-1.613, -0.923, 5.472], [-6.888, 0.235, 8.295], [-4.851, -2.529, 7.536], [-3.667, -0.333, 7.7], [0.038, -3.641, 7.422], [-1.747, -0.882, 7.445], [-1.542, -2.73, 8.155], [-1.734, -6.671, 7.8], [-0.059, -5.474, 8.023], [-3.219, -3.69, 7.611], [-4.899, -6.435, 7.506], [-3.329, -5.517, 8.285], [-3.888, -0.544, 9.673], [-1.153, -2.596, 10.065], [-5.908, -0.511, 10.264], [-2.7, -1.671, 10.879], [-1.572, -7.037, 10.198], [-0.14, -5.611, 9.975], [-5.014, -6.37, 10.901], [-3.093, -5.778, 10.434], [-2.551, 0.212, 11.789], [-0.476, -4.046, 11.29], [-3.537, -3.116, 12.002], [-5.774, -0.89, 12.128], [-3.103, -5.067, 12.528], [0.856, -5.438, 13.008], [-0.915, 0.084, 13.083], [-2.636, -8.232, 12.962], [-1.932, -2.79, 13.122], [-5.13, -2.512, 13.2], [-0.527, -4.139, 14.309], [-4.058, -6.737, 14.301], [-3.017, -1.191, 14.515], [-1.776, -7.439, 14.964], [-4.574, -4.652, 15.042], [-0.717, -1.948, 15.014], [0.146, -6.126, 15.161], [-2.651, -3.26, 15.284], [-5.297, -0.424, 15.106], [-2.3, -5.421, 15.744], [0.407, -8.276, 15.795], [-4.942, -2.567, 15.856], [-4.176, -6.823, 17.104], [-0.387, -4.032, 17.073], [-3.113, -1.193, 17.17], [-3.693, -4.078, 17.164], [0.15, -1.203, 17.117], [-0.949, -6.831, 17.106], [-2.281, -5.424, 18.442], [-5.017, -2.635, 18.467], [0.414, -8.22, 18.443], [-0.012, -6.131, 19.162], [-2.715, -3.334, 19.19], [-5.405, -0.521, 19.169], [-4.6, -4.736, 19.211], [-0.826, -1.918, 19.156], [-1.898, -7.531, 19.156], [-4.195, -6.838, 19.904], [-0.416, -4.025, 19.866], [-3.111, -1.219, 19.884], [0.386, -8.233, 21.211], [-2.29, -5.439, 21.222], [-4.997, -2.622, 21.208], [0.894, -5.471, 21.227], [-1.748, -2.603, 21.222], [-2.831, -8.228, 21.205]]}, "structure_relaxed_in_r2scan": {"lattice_angstrom": [[-6.478, 0.0, 0.0], [1.619, -8.415, 0.0], [-1.967, -1.292, 37.989]], "species": ["Ni", "Ni", "Ni", "Ni", "Ni", "Ni", "Ni", "Ni", "Ni", "Ni", "Ni", "Ni", "Zn", "Sc", "Sc", "Ni", "Ni", "Ni", "O", "O", "O", "O", "O", "O", "Zn", "Zn", "Sc", "Zn", "Zn", "Zn", "O", "O", "O", "O", "O", "O", "Zn", "Zn", "Zn", "Zn", "Zn", "Zn", "O", "O", "O", "O", "O", "O", "Zn", "Zn", "Zn", "Zn", "Zn", "Zn", "O", "O", "O", "O", "O", "O", "Zn", "Zn", "Zn", "Zn", "Zn", "Zn", "O", "O", "O", "O", "O", "O", "Zn", "Zn", "Zn", "Zn", "Zn", "Zn", "O", "O", "O", "O", "O", "O", "Zn", "Zn", "Zn", "Zn", "Zn", "Zn", "O", "O", "O", "O", "O", "O", "Zn", "Zn", "Zn", "Zn", "Zn", "Zn", "Zn", "Zn", "Zn", "O", "O", "Zn", "O", "Zn", "O", "O", "Zn", "O", "O", "Zn", "Sc", "Sc", "O", "Zn", "O", "O", "Zn", "O", "O", "Sc", "Ni", "Sc", "Ni", "Ni", "Sc", "Ni", "Ni", "Ni", "Ni", "Ni", "Ni", "Ni", "Ni", "Ni", "Ni", "Ni", "Ni", "Sc", "Sc", "Sc", "Ni", "Ni", "Ni", "Ni", "Ni", "Ni", "Ni", "Ni", "Ni", "Ni", "Ni", "Ni", "Ni", "Ni", "Ni", "Sc", "Sc", "Sc", "Ni", "Ni", "Ni"], "cartesian_positions_angstrom": [[-4.936, -2.687, -15.506], [0.464, -8.35, -15.412], [-2.251, -5.497, -15.397], [0.06, -6.244, -14.677], [-1.848, -7.611, -14.702], [-2.698, -3.381, -14.668], [-4.63, -4.768, -14.604], [-0.734, -2.046, -14.586], [-5.323, -0.623, -14.577], [-4.11, -6.898, -13.976], [-2.973, -1.261, -13.966], [-0.533, -4.211, -13.908], [-2.718, -5.233, -12.942], [-4.945, -2.693, -12.926], [0.68, -8.358, -12.788], [0.845, -5.547, -12.56], [-2.558, -8.22, -12.555], [-1.829, -2.799, -12.532], [-4.924, -2.762, -10.825], [-0.186, -0.029, -10.824], [-1.693, -8.382, -10.791], [0.138, -5.621, -10.75], [-3.118, -5.63, -10.727], [-1.613, -2.758, -10.605], [-4.735, -6.606, -10.172], [-0.016, -3.777, -10.163], [-3.268, -3.744, -10.212], [-4.98, -0.866, -10.194], [-1.484, -6.544, -10.162], [-1.756, -0.892, -10.022], [-4.888, -0.931, -8.22], [-4.812, -6.559, -8.19], [0.007, -3.745, -8.178], [-1.58, -6.539, -8.172], [-3.254, -3.731, -8.183], [-1.655, -0.932, -8.089], [0.047, -5.622, -7.529], [-3.204, -5.632, -7.514], [1.606, -8.409, -7.502], [-1.672, -8.396, -7.503], [-4.885, -2.779, -7.503], [-1.601, -2.817, -7.494], [-3.228, -5.607, -5.554], [-4.856, -2.801, -5.55], [0.016, -5.611, -5.557], [-1.617, -2.811, -5.538], [-1.633, -8.411, -5.54], [-0.002, -0.0, -5.54], [-4.847, -6.543, -4.9], [0.005, -3.747, -4.899], [-1.605, -6.539, -4.902], [-3.24, -3.741, -4.899], [-4.864, -0.933, -4.892], [-1.628, -0.933, -4.905], [-4.858, -6.545, -2.929], [0.0, -3.74, -2.929], [-1.619, -6.545, -2.929], [-3.239, -3.74, -2.929], [-4.858, -0.935, -2.929], [-1.619, -0.935, -2.929], [-3.239, -5.61, -2.296], [-4.858, -2.805, -2.296], [0.0, -5.61, -2.296], [-1.619, -2.805, -2.296], [-1.619, -8.415, -2.296], [0.0, 0.0, -2.296], [-3.239, -5.61, -0.316], [-4.858, -2.805, -0.316], [0.0, -5.61, -0.316], [-1.619, -2.805, -0.316], [-1.619, -8.415, -0.316], [0.0, 0.0, -0.316], [-4.858, -6.545, 0.316], [0.0, -3.74, 0.316], [-1.619, -6.545, 0.316], [-3.239, -3.74, 0.316], [-4.858, -0.935, 0.316], [-1.619, -0.935, 0.316], [-4.858, -6.545, 2.296], [0.0, -3.74, 2.296], [-1.619, -6.545, 2.296], [-3.239, -3.74, 2.296], [-4.858, -0.935, 2.296], [-1.619, -0.935, 2.296], [-3.239, -5.61, 2.929], [-4.858, -2.805, 2.929], [0.0, -5.61, 2.929], [-1.619, -2.805, 2.929], [-1.619, -8.415, 2.929], [0.0, 0.0, 2.929], [-3.208, -5.622, 4.937], [-4.821, -2.835, 4.911], [-0.037, -5.661, 4.944], [-1.627, -2.801, 4.9], [-1.619, -8.396, 4.902], [0.045, -0.012, 4.912], [-4.84, -6.549, 5.514], [-0.011, -3.761, 5.408], [-1.646, -6.578, 5.647], [-3.189, -3.773, 5.565], [-4.843, -0.933, 5.602], [-1.6, -0.924, 5.486], [-6.81, 0.206, 8.287], [-4.825, -2.544, 7.526], [-3.643, -0.358, 7.728], [0.063, -3.65, 7.397], [-1.723, -0.889, 7.444], [-1.515, -2.743, 8.167], [-1.734, -6.693, 7.758], [-0.034, -5.485, 8.014], [-3.207, -3.716, 7.607], [-4.882, -6.443, 7.48], [-3.33, -5.54, 8.34], [-3.818, -0.595, 9.693], [-1.1, -2.687, 10.06], [-5.852, -0.583, 10.229], [-2.563, -1.67, 10.899], [-1.533, -7.077, 10.176], [-0.123, -5.659, 9.93], [-5.056, -6.359, 10.95], [-3.097, -5.815, 10.398], [-2.063, 0.23, 11.471], [-0.427, -4.091, 11.342], [-3.532, -3.122, 11.961], [-5.783, -0.95, 12.087], [-3.142, -5.07, 12.477], [0.865, -5.386, 13.036], [-0.903, 0.068, 13.116], [-2.882, -8.215, 13.042], [-1.968, -2.741, 13.136], [-5.094, -2.525, 13.201], [-0.561, -4.105, 14.312], [-4.105, -6.686, 14.364], [-3.062, -1.136, 14.482], [-1.81, -7.397, 14.937], [-4.598, -4.604, 15.087], [-0.737, -1.913, 15.04], [0.114, -6.089, 15.193], [-2.68, -3.206, 15.301], [-5.345, -0.381, 15.199], [-2.317, -5.376, 15.756], [0.368, -8.241, 15.827], [-4.965, -2.527, 15.889], [-4.202, -6.787, 17.154], [-0.419, -4.005, 17.114], [-3.13, -1.165, 17.212], [-3.688, -4.026, 17.194], [0.093, -1.194, 17.162], [-1.005, -6.813, 17.131], [-2.305, -5.395, 18.492], [-5.04, -2.607, 18.5], [0.38, -8.194, 18.484], [-0.035, -6.104, 19.193], [-2.744, -3.304, 19.246], [-5.426, -0.503, 19.217], [-4.624, -4.712, 19.226], [-0.854, -1.893, 19.212], [-1.925, -7.499, 19.208], [-4.211, -6.812, 19.928], [-0.439, -3.998, 19.903], [-3.124, -1.184, 19.928], [0.376, -8.21, 21.249], [-2.312, -5.416, 21.264], [-5.012, -2.602, 21.243], [0.885, -5.438, 21.259], [-1.786, -2.59, 21.283], [-2.853, -8.203, 21.263]]}}, {"contact_face": "(0001)", "contact_strains_percent": [5.2, 5.2], "area_angstrom2": 63.6, "formula": "Ni44O63Sc15Zn63", "electron_barrier_eV": -1.19, "hole_barrier_eV": 3.69, "interface_energy_J_per_m2": -0.34, "rough_electron_barrier_at_the_opposite_face_eV": 0.33, "depth_of_the_deepest_atom_whose_bonding_differs_from_the_bulks_angstrom": 5.5, "k_mesh": [4, 4, 1], "largest_force_eV_per_angstrom": 0.107, "relaxation_settled": true, "thickest_mixed_layer_angstrom": 3.7, "contact_atoms": 59, "contact_atoms_over_3.6_angstrom_from_the_semiconductors": 32, "structure_from_the_learned_potential": {"lattice_angstrom": [[-1.619, 8.415, 0.0], [-6.478, -5.61, 0.0], [-1.966, -3.214, 37.116]], "species": ["Ni", "Ni", "Ni", "Ni", "Ni", "Ni", "Ni", "Ni", "Ni", "Sc", "Sc", "Sc", "Ni", "Ni", "Ni", "Sc", "Zn", "O", "O", "O", "O", "O", "O", "O", "Zn", "Zn", "Zn", "Zn", "Zn", "Zn", "O", "O", "O", "O", "O", "O", "O", "Zn", "Zn", "Zn", "Zn", "Zn", "Zn", "Zn", "O", "O", "O", "O", "O", "O", "O", "Zn", "Zn", "Zn", "Zn", "Zn", "Zn", "Zn", "O", "O", "O", "O", "O", "O", "O", "Zn", "Zn", "Zn", "Zn", "Zn", "Zn", "Zn", "O", "O", "O", "O", "O", "O", "O", "Zn", "Zn", "Zn", "Zn", "Zn", "Zn", "Zn", "O", "O", "O", "O", "O", "O", "O", "Zn", "Zn", "Zn", "Zn", "Zn", "Zn", "Zn", "O", "O", "O", "O", "O", "O", "O", "Zn", "Zn", "Zn", "Zn", "Zn", "Zn", "Zn", "Zn", "Zn", "Zn", "Zn", "Zn", "O", "O", "O", "Zn", "O", "O", "O", "Zn", "O", "O", "Zn", "Sc", "O", "Sc", "Zn", "O", "O", "Zn", "Sc", "O", "O", "O", "Ni", "Zn", "Ni", "Zn", "Zn", "Sc", "Sc", "Zn", "Ni", "Ni", "Ni", "Ni", "Ni", "Ni", "Ni", "Ni", "Ni", "Sc", "Sc", "Sc", "Ni", "Ni", "Ni", "Ni", "Ni", "Ni", "Ni", "Ni", "Ni", "Ni", "Ni", "Ni", "Ni", "Ni", "Ni", "Sc", "Sc", "Sc", "Ni", "Ni", "Ni", "Ni", "Ni", "Ni"], "cartesian_positions_angstrom": [[-6.874, 0.385, -14.373], [-6.013, -3.857, -14.372], [-2.061, 7.759, -14.34], [-5.194, -1.494, -14.369], [-5.176, 5.06, -14.285], [-3.531, 3.148, -14.281], [-2.775, 5.45, -14.285], [-4.431, 0.86, -14.194], [-1.983, 1.24, -14.218], [-1.095, 3.409, -13.008], [-5.786, 2.902, -12.981], [-2.996, -0.949, -12.936], [-0.291, 0.685, -12.438], [-5.763, -0.261, -12.434], [-5.045, -2.848, -12.414], [-1.672, 6.484, -11.939], [-3.276, 1.801, -11.903], [-4.935, 2.831, -11.108], [-1.642, 2.884, -11.078], [-3.208, -0.114, -11.049], [-3.14, 5.726, -10.761], [-1.598, 8.243, -10.73], [-6.618, 0.058, -10.72], [-4.838, -2.826, -10.564], [-4.749, 4.636, -10.256], [-6.576, -3.717, -10.185], [-4.822, -0.894, -10.139], [-6.227, 1.937, -9.971], [-1.76, 4.448, -9.949], [-1.768, -0.789, -9.93], [-4.824, 4.663, -8.269], [-6.504, -3.75, -8.239], [-4.862, -0.915, -8.202], [-6.456, 1.887, -8.097], [-3.237, 1.87, -8.138], [-1.622, 4.655, -8.082], [-1.641, -0.922, -8.054], [-4.845, -2.825, -7.613], [-4.768, 2.82, -7.504], [-1.66, 2.728, -7.486], [-3.289, 0.08, -7.477], [-6.469, -5.583, -7.485], [-6.468, -0.008, -7.485], [-3.273, 5.597, -7.475], [-4.858, -2.807, -5.625], [-6.478, -0.001, -5.534], [-3.253, -0.006, -5.514], [-4.86, 2.823, -5.535], [0.005, 0.006, -5.534], [-1.606, 2.8, -5.523], [-3.245, 5.611, -5.527], [-6.458, -3.73, -4.902], [-1.623, 4.669, -4.9], [-4.863, -0.959, -4.905], [-6.467, 1.872, -4.902], [-1.622, -0.927, -4.902], [-3.242, 1.874, -4.9], [-4.878, 4.685, -4.9], [-6.478, -3.74, -2.929], [-1.619, 4.675, -2.929], [-4.858, -0.935, -2.929], [-6.478, 1.87, -2.929], [-1.619, -0.935, -2.929], [-3.239, 1.87, -2.929], [-4.858, 4.675, -2.929], [-4.858, -2.805, -2.296], [-6.478, 0.0, -2.296], [-3.239, 0.0, -2.296], [-4.858, 2.805, -2.296], [0.0, 0.0, -2.296], [-1.619, 2.805, -2.296], [-3.239, 5.61, -2.296], [-4.858, -2.805, -0.316], [-6.478, 0.0, -0.316], [-3.239, 0.0, -0.316], [-4.858, 2.805, -0.316], [0.0, 0.0, -0.316], [-1.619, 2.805, -0.316], [-3.239, 5.61, -0.316], [-6.478, -3.74, 0.316], [-1.619, 4.675, 0.316], [-4.858, -0.935, 0.316], [-6.478, 1.87, 0.316], [-1.619, -0.935, 0.316], [-3.239, 1.87, 0.316], [-4.858, 4.675, 0.316], [-6.478, -3.74, 2.296], [-1.619, 4.675, 2.296], [-4.858, -0.935, 2.296], [-6.478, 1.87, 2.296], [-1.619, -0.935, 2.296], [-3.239, 1.87, 2.296], [-4.858, 4.675, 2.296], [-4.858, -2.805, 2.929], [-6.478, 0.0, 2.929], [-3.239, 0.0, 2.929], [-4.858, 2.805, 2.929], [0.0, 0.0, 2.929], [-1.619, 2.805, 2.929], [-3.239, 5.61, 2.929], [-4.925, -2.815, 4.971], [-6.469, -0.005, 4.957], [-3.26, -0.029, 4.91], [-4.861, 2.862, 4.891], [0.014, 0.001, 4.92], [-1.642, 2.779, 4.934], [-3.196, 5.607, 4.968], [-6.554, -3.76, 5.818], [-1.585, 4.617, 5.598], [-4.872, -0.955, 5.595], [-6.444, 1.874, 5.29], [-1.619, -0.923, 5.277], [-3.282, 1.87, 5.7], [-4.877, 4.728, 5.508], [-3.047, 0.416, 7.735], [-4.472, 2.722, 7.789], [-1.192, 2.81, 8.088], [-4.632, -2.713, 8.082], [-6.318, -5.114, 7.999], [-4.685, 4.718, 7.521], [-1.386, 4.761, 7.622], [-4.668, -0.814, 7.617], [-3.059, 5.608, 8.205], [-2.856, 2.075, 8.883], [-1.535, -0.712, 8.497], [-6.303, 2.209, 8.589], [-6.258, 0.068, 8.416], [-6.052, -3.304, 9.211], [-3.265, 5.374, 10.187], [-2.832, 1.894, 10.767], [-1.817, -1.021, 10.56], [-6.314, 0.046, 10.388], [-6.238, 2.096, 10.683], [-6.061, -2.985, 11.102], [-1.466, 3.143, 11.34], [-1.658, 7.321, 11.366], [-4.65, 4.623, 11.411], [-1.477, 5.151, 11.334], [-4.453, 2.62, 11.477], [-2.818, 0.212, 11.723], [-4.945, -4.437, 11.7], [-1.021, 2.95, 13.217], [-5.393, -1.41, 13.226], [-1.989, 7.337, 13.241], [-3.654, 3.203, 13.317], [-4.033, 5.909, 13.354], [-2.898, 0.35, 13.723], [-4.942, -4.302, 13.756], [-1.466, 5.138, 14.368], [-0.675, 0.873, 15.048], [-3.94, -1.894, 15.148], [-5.535, -0.03, 15.172], [-7.153, 1.816, 15.215], [-4.774, 2.252, 15.217], [-2.324, 2.707, 15.224], [-6.374, -2.393, 15.268], [-1.484, -1.457, 15.282], [-3.992, 4.572, 15.324], [-3.115, 0.392, 17.19], [-4.728, -4.273, 17.19], [-1.537, 5.057, 17.303], [-0.401, -0.418, 17.099], [-3.668, 3.107, 17.136], [-5.236, -1.406, 17.098], [-2.669, -2.363, 17.122], [-5.818, 1.298, 17.105], [-0.98, 2.166, 17.094], [-1.512, -1.462, 18.994], [-4.77, 2.244, 19.019], [-6.362, -2.395, 18.958], [-3.961, -1.929, 19.03], [-7.177, 1.785, 18.986], [-2.308, 2.74, 19.023], [-0.705, 0.876, 19.054], [-3.938, 4.607, 18.991], [-5.574, -0.08, 19.04], [-3.103, 0.406, 20.735], [-4.738, -4.278, 20.762], [-1.545, 5.062, 20.749], [-0.373, -0.561, 20.897], [-3.722, 3.189, 20.892], [-5.316, -1.518, 20.955], [-2.637, -2.395, 20.907], [-5.861, 1.31, 20.938], [-0.887, 2.364, 20.913]]}, "structure_relaxed_in_r2scan": {"lattice_angstrom": [[-1.619, 8.415, 0.0], [-6.478, -5.61, 0.0], [-1.961, -3.222, 37.116]], "species": ["Ni", "Ni", "Ni", "Ni", "Ni", "Ni", "Ni", "Ni", "Ni", "Sc", "Sc", "Sc", "Ni", "Ni", "Ni", "Sc", "Zn", "O", "O", "O", "O", "O", "O", "O", "Zn", "Zn", "Zn", "Zn", "Zn", "Zn", "O", "O", "O", "O", "O", "O", "O", "Zn", "Zn", "Zn", "Zn", "Zn", "Zn", "Zn", "O", "O", "O", "O", "O", "O", "O", "Zn", "Zn", "Zn", "Zn", "Zn", "Zn", "Zn", "O", "O", "O", "O", "O", "O", "O", "Zn", "Zn", "Zn", "Zn", "Zn", "Zn", "Zn", "O", "O", "O", "O", "O", "O", "O", "Zn", "Zn", "Zn", "Zn", "Zn", "Zn", "Zn", "O", "O", "O", "O", "O", "O", "O", "Zn", "Zn", "Zn", "Zn", "Zn", "Zn", "Zn", "O", "O", "O", "O", "O", "O", "O", "Zn", "Zn", "Zn", "Zn", "Zn", "Zn", "Zn", "Zn", "Zn", "Zn", "Zn", "Zn", "O", "O", "O", "Zn", "O", "O", "O", "Zn", "O", "O", "Zn", "Sc", "O", "Sc", "Zn", "O", "O", "Zn", "Sc", "O", "O", "O", "Ni", "Zn", "Ni", "Zn", "Zn", "Sc", "Sc", "Zn", "Ni", "Ni", "Ni", "Ni", "Ni", "Ni", "Ni", "Ni", "Ni", "Sc", "Sc", "Sc", "Ni", "Ni", "Ni", "Ni", "Ni", "Ni", "Ni", "Ni", "Ni", "Ni", "Ni", "Ni", "Ni", "Ni", "Ni", "Sc", "Sc", "Sc", "Ni", "Ni", "Ni", "Ni", "Ni", "Ni"], "cartesian_positions_angstrom": [[-6.869, 0.396, -14.371], [-6.016, -3.864, -14.388], [-2.052, 7.772, -14.355], [-5.208, -1.498, -14.374], [-5.186, 5.071, -14.292], [-3.53, 3.154, -14.276], [-2.779, 5.462, -14.278], [-4.432, 0.852, -14.19], [-1.984, 1.24, -14.213], [-1.085, 3.407, -12.996], [-5.788, 2.919, -12.976], [-3.005, -0.955, -12.93], [-0.282, 0.678, -12.433], [-5.763, -0.252, -12.424], [-5.054, -2.861, -12.418], [-1.673, 6.488, -11.954], [-3.281, 1.799, -11.954], [-4.954, 2.83, -11.102], [-1.638, 2.9, -11.073], [-3.208, -0.126, -11.046], [-3.141, 5.728, -10.747], [-1.602, 8.242, -10.707], [-6.624, 0.058, -10.697], [-4.828, -2.828, -10.564], [-4.741, 4.632, -10.266], [-6.571, -3.719, -10.207], [-4.829, -0.895, -10.15], [-6.25, 1.938, -9.971], [-1.744, 4.47, -9.954], [-1.766, -0.8, -9.935], [-4.825, 4.659, -8.264], [-6.505, -3.749, -8.247], [-4.861, -0.917, -8.204], [-6.455, 1.886, -8.09], [-3.238, 1.867, -8.109], [-1.624, 4.652, -8.076], [-1.643, -0.922, -8.054], [-4.846, -2.827, -7.626], [-4.773, 2.823, -7.502], [-1.654, 2.728, -7.489], [-3.29, 0.071, -7.477], [-6.47, -5.581, -7.494], [-6.466, -0.01, -7.491], [-3.273, 5.596, -7.482], [-4.858, -2.809, -5.627], [-6.478, -0.002, -5.532], [-3.253, -0.008, -5.505], [-4.86, 2.823, -5.524], [0.005, 0.006, -5.535], [-1.604, 2.799, -5.516], [-3.245, 5.61, -5.526], [-6.456, -3.731, -4.905], [-1.623, 4.67, -4.904], [-4.865, -0.961, -4.907], [-6.469, 1.872, -4.906], [-1.621, -0.927, -4.905], [-3.241, 1.873, -4.904], [-4.877, 4.688, -4.903], [-6.478, -3.74, -2.929], [-1.619, 4.675, -2.929], [-4.858, -0.935, -2.929], [-6.478, 1.87, -2.929], [-1.619, -0.935, -2.929], [-3.239, 1.87, -2.929], [-4.858, 4.675, -2.929], [-4.858, -2.805, -2.296], [-6.478, 0.0, -2.296], [-3.239, 0.0, -2.296], [-4.858, 2.805, -2.296], [0.0, 0.0, -2.296], [-1.619, 2.805, -2.296], [-3.239, 5.61, -2.296], [-4.858, -2.805, -0.316], [-6.478, 0.0, -0.316], [-3.239, 0.0, -0.316], [-4.858, 2.805, -0.316], [0.0, 0.0, -0.316], [-1.619, 2.805, -0.316], [-3.239, 5.61, -0.316], [-6.478, -3.74, 0.316], [-1.619, 4.675, 0.316], [-4.858, -0.935, 0.316], [-6.478, 1.87, 0.316], [-1.619, -0.935, 0.316], [-3.239, 1.87, 0.316], [-4.858, 4.675, 0.316], [-6.478, -3.74, 2.296], [-1.619, 4.675, 2.296], [-4.858, -0.935, 2.296], [-6.478, 1.87, 2.296], [-1.619, -0.935, 2.296], [-3.239, 1.87, 2.296], [-4.858, 4.675, 2.296], [-4.858, -2.805, 2.929], [-6.478, 0.0, 2.929], [-3.239, 0.0, 2.929], [-4.858, 2.805, 2.929], [0.0, 0.0, 2.929], [-1.619, 2.805, 2.929], [-3.239, 5.61, 2.929], [-4.922, -2.807, 4.975], [-6.462, 0.005, 4.953], [-3.248, -0.009, 4.914], [-4.855, 2.864, 4.891], [0.021, -0.003, 4.913], [-1.625, 2.776, 4.939], [-3.187, 5.605, 4.962], [-6.54, -3.779, 5.824], [-1.574, 4.624, 5.604], [-4.86, -0.94, 5.6], [-6.438, 1.88, 5.298], [-1.613, -0.924, 5.27], [-3.264, 1.891, 5.692], [-4.873, 4.731, 5.518], [-3.035, 0.401, 7.77], [-4.491, 2.741, 7.816], [-1.205, 2.852, 8.181], [-4.616, -2.69, 8.104], [-6.31, -5.093, 8.041], [-4.683, 4.74, 7.528], [-1.379, 4.77, 7.619], [-4.661, -0.799, 7.622], [-3.052, 5.625, 8.213], [-2.879, 2.084, 8.857], [-1.532, -0.7, 8.545], [-6.295, 2.232, 8.597], [-6.262, 0.093, 8.415], [-6.048, -3.266, 9.215], [-3.262, 5.336, 10.158], [-2.827, 1.89, 10.754], [-1.849, -1.06, 10.607], [-6.318, 0.034, 10.362], [-6.243, 2.086, 10.705], [-5.962, -2.863, 11.148], [-1.453, 3.122, 11.284], [-1.677, 7.277, 11.368], [-4.694, 4.63, 11.394], [-1.488, 5.122, 11.308], [-4.44, 2.635, 11.453], [-2.811, 0.237, 11.723], [-4.997, -4.506, 11.683], [-1.032, 2.939, 13.184], [-5.379, -1.433, 13.217], [-2.002, 7.327, 13.252], [-3.657, 3.216, 13.289], [-4.033, 5.893, 13.347], [-2.905, 0.34, 13.719], [-4.965, -4.318, 13.715], [-1.464, 5.12, 14.345], [-0.685, 0.857, 15.04], [-3.944, -1.908, 15.172], [-5.522, -0.034, 15.162], [-7.158, 1.804, 15.208], [-4.778, 2.238, 15.194], [-2.322, 2.692, 15.201], [-6.384, -2.404, 15.252], [-1.489, -1.475, 15.304], [-4.0, 4.561, 15.316], [-3.123, 0.368, 17.196], [-4.73, -4.264, 17.183], [-1.547, 5.052, 17.292], [-0.39, -0.421, 17.088], [-3.675, 3.092, 17.121], [-5.271, -1.397, 17.085], [-2.662, -2.403, 17.12], [-5.807, 1.294, 17.088], [-0.995, 2.162, 17.079], [-1.511, -1.472, 18.984], [-4.766, 2.232, 19.024], [-6.371, -2.398, 18.951], [-3.968, -1.933, 19.017], [-7.174, 1.778, 18.977], [-2.308, 2.736, 19.014], [-0.705, 0.87, 19.043], [-3.954, 4.59, 18.994], [-5.566, -0.08, 19.04], [-3.102, 0.392, 20.717], [-4.752, -4.289, 20.734], [-1.554, 5.064, 20.718], [-0.367, -0.564, 20.893], [-3.712, 3.163, 20.903], [-5.317, -1.52, 20.959], [-2.658, -2.401, 20.906], [-5.863, 1.303, 20.949], [-0.892, 2.363, 20.92]]}}], "notes_on_the_results": {"notes": ["in cells 1 and 2 one or more of the contact's atoms have at least four O neighbours, as in their oxide, which the mixed layer's thickness can miss; the barrier is that of this reacted interface", "at electron barriers under 0.37 eV the Fermi level is inside r²SCAN's own conduction band, whose electrons may hold the barrier up", "in all of its cells the two crystals have mixed, so the interface isn't abrupt: the barrier there is that of the mixed layer found, and not of the contact's own crystal and face, and the interface energy includes the heat of that reaction, as far as this thin cell and short search let it go", "the search could add or remove atoms at the chemical potentials given, as if from a reservoir, and the interface energy includes what that gained; had the two crystals been their only source, with pure elements left over, the same cells would give 0.16 J/m², or less if those elements reacted in turn"]}, "run_times": ["structure search with the learned potential PET-MAD, 2 runs (167 to 185 atoms): 767 to 833 s each on 16 vCPUs (AMD EPYC).", "r²SCAN relaxation in our DFT code, 2 runs (167 to 185 atoms): 735 to 2,257 s each on 16 vCPUs (Intel Xeon).", "r²SCAN single point in our DFT code (167 atoms): 5,306 s on 60 vCPUs (Intel Xeon).", "r²SCAN single point in our DFT code (185 atoms): 427 s on 60 vCPUs (Intel Xeon)."]}